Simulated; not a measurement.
{"material": "amorphous Hf₆₂Mg₁₇Zr₁₅Si₆ oxynitride with 11% N", "nominal_atomic_percent": {"Hf": 22.67, "Mg": 6.22, "N": 6.98, "O": 56.45, "Si": 2.19, "Zr": 5.49}, "how_its_cells_were_made": "The learned potential PET-MAD-S 1.6 cooled 6 melts of about 99 atoms (starting temperature 4100 to 4500 K) at 89 to 270 K/ps, with its pressure corrected to DFT's, to 45% of their starting temperature, and then to 300 K in a few ps. VASP, in r²SCAN+rVV10 without spin, then relaxed each glass's atoms and volume at 0 K. Springs kept the hot anions from pairing. So fast a quench leaves more disorder than a real glass has, and the composition may really crystallise or unmix.", "cell": "Number 2 of 6. One cell's values scatter about the glass's.", "atoms_in_the_cell": {"Hf": 23, "Mg": 6, "N": 8, "O": 56, "Si": 2, "Zr": 6}, "structure": {"method": "A learned potential's quench, last relaxed in r²SCAN+rVV10 by our DFT code.", "cubic_cell_side_angstrom": 10.898, "positions_angstrom": {"Hf": [[10.17, 8.8, 2.16], [0.46, 8.83, 5.72], [10.2, 1.16, 0.35], [5.31, 4.08, 6.35], [6.28, 7.29, 5.66], [5.02, 10.83, 0.09], [7.57, 3.55, 0.18], [4.16, 6.1, 1.71], [9.64, 5.91, 10.82], [3.19, 6.61, 6.86], [9.84, 3.43, 2.82], [1.5, 2.04, 8.59], [2.8, 3.94, 4.14], [4.28, 9.89, 5.43], [7.05, 8.91, 3.04], [8.36, 7.92, 8.02], [9.38, 6.41, 5.21], [1.25, 3.7, 0.7], [1.14, 6.43, 2.75], [10.02, 0.13, 7.71], [0.43, 5.62, 8.14], [7.05, 5.41, 2.98], [2.36, 9.58, 8.34]], "Mg": [[1.88, 6.71, 10.56], [7.48, 0.82, 1.74], [7.59, 0.58, 9.08], [2.12, 9.17, 0.92], [5.36, 7.5, 8.8], [10.53, 8.97, 9.76]], "N": [[3.08, 0.55, 8.7], [0.88, 4.33, 2.74], [10.03, 6.95, 9.08], [0.02, 7.56, 4.05], [9.92, 3.51, 0.79], [10.84, 7.08, 1.18], [8.75, 9.81, 8.74], [0.13, 0.9, 9.43]], "O": [[2.64, 7.43, 1.51], [9.39, 1.34, 2.52], [6.93, 1.04, 3.74], [1.12, 1.19, 4.15], [9.9, 2.43, 4.96], [5.86, 7.19, 2.29], [7.73, 5.53, 0.95], [4.62, 2.93, 4.81], [1.08, 9.82, 2.45], [1.23, 6.99, 6.65], [7.34, 7.05, 9.58], [0.77, 1.34, 6.78], [2.94, 4.99, 0.55], [7.72, 7.21, 4.09], [2.45, 5.8, 8.7], [4.43, 2.84, 7.88], [3.7, 8.19, 8.11], [4.9, 6.42, 10.67], [3.02, 5.81, 3.42], [7.84, 6.33, 6.6], [4.96, 5.64, 7.82], [3.31, 2.52, 2.66], [9.6, 8.08, 6.35], [1.42, 3.44, 5.45], [6.44, 8.33, 7.35], [1.07, 1.7, 1.19], [2.53, 3.13, 9.95], [5.25, 4.5, 2.42], [0.44, 9.43, 7.79], [7.47, 3.34, 2.38], [8.12, 1.48, 10.84], [1.64, 8.67, 10.03], [3.42, 4.92, 5.86], [4.26, 7.71, 5.53], [8.29, 8.08, 1.49], [5.68, 0.85, 9.22], [8.97, 5.02, 3.69], [0.16, 3.58, 8.22], [6.13, 9.21, 4.75], [5.41, 9.02, 10.21], [5.75, 3.74, 10.34], [0.55, 5.15, 10.29], [10.07, 5.08, 6.53], [4.9, 0.41, 6.68], [8.48, 4.29, 9.42], [3.83, 10.79, 3.79], [10.08, 10.05, 0.58], [8.67, 1.63, 7.73], [7.17, 3.51, 6.58], [5.65, 1.5, 1.24], [2.37, 9.59, 6.12], [10.02, 10.54, 5.65], [6.43, 9.96, 1.43], [6.03, 5.38, 4.83], [8.79, 9.82, 3.38], [3.3, 10.67, 0.95]], "Si": [[4.53, 1.18, 8.07], [0.59, 2.08, 5.36]], "Zr": [[2.31, 0.64, 2.64], [4.11, 4.51, 9.61], [8.81, 0.72, 4.37], [8.87, 3.66, 7.56], [6.62, 7.73, 0.32], [5.44, 2.47, 2.99]]}}, "density": {"method": "The volume that VASP's r²SCAN+rVV10 gave after the learned potential's quench.", "known_error": "It was 4% from the measured density (root mean square) in 45 oxide glasses and dense films.", "g_per_cm3": 7.52}, "thermal_conductivity": {"method": "Calculated by the harmonic theory of Allen and Feldman, in r²SCAN+rVV10 without spin, by our plane-wave PAW DFT code. That relaxed the cell's atoms again at its volume, to 0.003 eV/Å, and found its force constants by perturbation theory, at 500 eV and Γ. They were interpolated to 4×4×4 wavevectors, with the long-ranged forces of the Born charges. A mode's diffusivity sums its couplings to the others by the heat flux, and we gave that sum's delta function a Gaussian's standard deviation of 1.1 meV, which is four spacings of the lower half of the modes. The modes have Bose–Einstein statistics, and the structure is frozen at every temperature. Anharmonicity, the long free paths of sound waves, any electrons' heat and a film's interfaces are left out.", "known_error": "It usually reads low, and it failed its check on films. For about 55 bulk oxide glasses at room temperature, it gave a median 0.8 of the measured value, and 0.65 to 1.1 for eight in ten. About a quarter of those were measured as diffusivities, which we multiplied by our own heat capacities. For 19 oxide and nitride films the median was 0.8 too, but that range was 0.5 to 1.6, and it predicted the changes between one laboratory's films no better than assuming none. In–Zn and In–Ga–Zn oxides read 0.45 to 0.75, and no oxide of Hf or Zr could be checked. Other temperatures are nearly unchecked, and the cold values can be much lower still, as Si₃N₄'s was at 100 K.", "at_300_k_w_per_m_k": 0.771, "along_x_y_and_z_at_300_k_w_per_m_k": [0.822, 0.727, 0.763], "by_temperature_w_per_m_k": {"100 K": 0.376, "150 K": 0.523, "200 K": 0.633, "250 K": 0.713, "300 K": 0.771, "400 K": 0.843, "500 K": 0.884, "600 K": 0.908}}, "dielectric_response": {"method": "Perturbation theory in r²SCAN+rVV10 by our DFT code, on a shifted 2×2×2 mesh, with the ions' part from the harmonic modes at Γ. One soft mode can dominate that part in a cell.", "known_error": "These weren't themselves checked against measurements. In 356 oxide cells both constants were a median 2% above those of a method in VASP, whose static constant erred by about 25% against measured oxides. That one was 1.6 to 1.8 times too high for five of nine films with much La or Zr, and only 0.4 to 0.6 of the four highest measured constants, those of Nb₂O₅, SrTa₂O₆, LaLuO₃ and a bismuth borate.", "electronic_dielectric_constant": 4.38, "static_dielectric_constant": 20.1, "mean_born_charges_e": {"Hf": 4.83, "Mg": 2.08, "N": -2.97, "O": -2.48, "Si": 3.61, "Zr": 5.31}}, "notes_on_the_results": {"remarks": ["1 of the 6 melts showed Bragg peaks at first, and ended amorphous only when cooled again, faster."]}, "run_times": ["r²SCAN+rVV10 relaxation, perturbation theory with a field and Allen–Feldman sums in our DFT code (101 atoms): 863 s on 16 vCPUs (AMD EPYC)."]}